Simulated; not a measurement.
{"step": "Ru(acac)3* → Ru(acac)2* + acac*", "covered_by": "B*, 38 in the cell, or 23.9 a nm²", "abbreviations": {"acac": "acetylacetonate, C5H7O2"}, "face": "Ru(0001)", "about": "Part of a network of reactions for the thermal atomic layer deposition of Ru on itself. The slab was cut from the crystal at rev-vdW-DF2's lattice (a = 2.711, c = 4.276 Å), and is 6.4 Å thick, with its lowest 50% of atoms held. In rev-vdW-DF2's tests of this slab with Cl, CO and an adatom, a finer k-mesh than the energies' moved an energy of adsorption by up to 0.01 eV (0.5%), a wider cell (where the site was the same) by 0.01 eV (0.6%), and more held layers by 0.07 eV (3.3%), where the percentages are of those energies' mean size.", "method": "Plane-wave PAW DFT in our DFT code. rev-vdW-DF2 made the structures and vibrations, from starts that learned potentials proposed, and r²SCAN+rVV10, optB88-vdW and RPBE are single points on those structures. optB88-vdW is close kin to rev-vdW-DF2, so their agreement shows little. RPBE has no dispersion, so it binds large fragments too weakly, to the slab and to each other. A star marks what is adsorbed. Energies are electronic, with no zero-point energy unless they say so. PET-MAD ran with D3 dispersion. The slab is Ru100, with its lowest 50 atoms held, in a cell of 1.59 nm² by 30 Å, with a dipole correction. Its k-mesh is 2×2 shifted for structures and 3×3 shifted for energies, which are extrapolated from a Gaussian smearing of 0.2 eV. Each energy had a search for lower electronic states. rev-vdW-DF2's also tested for a magnet, and the other methods have spin only where it found one. In a bond or a structure the slab's atoms are marked (s) and the layer's (l), and z is from the slab's highest atom under the layer alone. Atoms count as bonded within 1.22 times the sum of their covalent radii plus 0.1 Å, and hollows of different stacking aren't told apart. Wavenumbers are with the slab held still, so by the reduced mass the stretch of a bond to one of its atoms is too low, by up to about half where that atom is much the lighter. The layer is held still too, so the stretch of a heavy atom's bond to one of its light atoms can be several times too low. The layer serves as the surface. Its atoms stay near their places in the lowest arrangement found in which all touch the slab, and none of the slab's moves by over about 1.8 Å. Each energy is taken against that layer alone. Whatever the equation names is added to the whole layer. Whether such a layer would form, or last at a process's temperature, isn't tested here. Each reactant and product is at its lowest found, in a cell of its own with the whole layer. But Ru(acac)3* was sought by landing the free molecule, so a lower form may lie behind a barrier. A path may pass through such a form, and the values still count from the given one.", "the_layer_alone_in_rev-vdW-DF2": {"copies_by_their_bonds": {"B to 2 Ru": 17, "B to 3 Ru": 17, "B to 1 Ru": 4}, "contacts_of_bonding_length_between_copies": {"B–B": 65}}, "search": "The learned potential PET-MAD began 64 scans, and refined the lowest. DFT tried 2 of its lowest paths, and a lower one may exist. Moves between sites are taken to be faster than the step.", "known_errors": ["Against 15 barriers of small molecules on Ru, Rh, Ir and NiAl, derived from measurements (three are those of functionals that match molecular beams, one of them RPBE), the mean absolute error was 0.41 eV (46% of the mean size) in rev-vdW-DF2, 0.50 (55%) in r²SCAN+rVV10, 0.35 (39%) in optB88-vdW and 0.16 (18%) in RPBE. On average rev-vdW-DF2 put the 7 from the gas 0.56 eV (77%) too low, the 5 splittings on the surface 0.29 eV (31%) too low and the 3 recombinations 0.28 eV (22%) too high. In rev-vdW-DF2, 29 differences between them of over 0.2 eV (0.87 on average) were 58% off, and 86% had the right sign. So rev-vdW-DF2 missed our pass mark (0.2 eV and 25%, with differences under 50% off and 85% right in sign). RPBE met it. Trends between faces are barely tested. No measured case had a halogen, a precursor or a large ligand, or was on Mo or a silicide.", "In all 26 whole reactions that were checked against tabulated enthalpies (of metal halides, carbonyls and RuO₄), all four methods put the way from the gaseous precursor to the film too far uphill, by a mean 1.6 to 1.9 eV a molecule (47% to 57% of the mean size). Their spread doesn't show this error, and how it's shared among the steps is unknown.", "That check is of clean faces. Among spectators only two values were checked, water's binding among O on Ru and CO's barrier to burning among O on Rh (with 0.44 of a layer, against the measured 0.5), and the mean absolute error was 0.18 eV (20% of the mean size) in rev-vdW-DF2, 0.33 (37%) in r²SCAN+rVV10, 0.18 (21%) in optB88-vdW and 0.27 (30%) in RPBE. These are too few for a pass.", "A lower arrangement may exist. A fragment that is no step's reactant has seldom had such a start.", "Of 161 random states and tops on covered faces, a search twice as long from another seed found one lower by over 0.1 eV for 29 (18%), by 1.12 eV at most, and only a higher one for 25. It found one for 1 of the 2 that had none.", "In 14 random cases with no spin in the narrower cells, VASP's r²SCAN+rVV10 gave the saddles' heights over their two ends within 0.008 eV of this program's on average (1.0% of their mean size), and 0.04 eV at worst."], "outcome": "On the lowest proposed path DFT couldn't converge this step's saddle, so the barrier is only an estimate, which may be too high or too low. The top is no stationary point: DFT relaxed it with its reacting coordinates held where PET-MAD's path was highest, and with springs on any other bond within the adsorbate that was about to part. Its distances from the slab were held too, as a first relaxation slid away from that point or was otherwise unsound. ", "top_above_the_reactants_eV": {"clean": {"rev-vdW-DF2": 0.41, "r²SCAN+rVV10": 0.45, "optB88-vdW": 0.37, "RPBE": 0.32}}, "top_above_the_free_molecule_eV": {"clean": {"rev-vdW-DF2": -2.89, "r²SCAN+rVV10": -3.43, "optB88-vdW": -2.86, "RPBE": 1.33}}, "in_rev-vdW-DF2": {"apart": {"Ru(acac)3*": "O to 1 B; C to 1 B"}, "at_the_top": {"bonds_to_the_slab_Å": {"Ru1–B(l)": [2.38], "C20–B(l)": [1.61], "O21–B(l)": [1.42]}, "own_bonds_Å": {"C2–C6": 1.5, "Ru1–O7": 2.02, "C6–O7": 1.29, "C6–C8": 1.4, "C8–C10": 1.4, "C10–C11": 1.5, "Ru1–O15": 2.01, "C10–O15": 1.28, "C16–C20": 1.52, "C20–O21": 1.45, "C20–C22": 1.49, "C22–C24": 1.39, "C24–C25": 1.51, "Ru1–O29": 2.0, "C24–O29": 1.3, "C30–C34": 1.5, "Ru1–O35": 1.98, "C34–O35": 1.29, "C34–C36": 1.4, "C36–C38": 1.41, "C38–C39": 1.5, "Ru1–O43": 2.02, "C38–O43": 1.29}, "bader_charge_e": -1.17, "bader_charges_e": {"Ru1": 1.49, "C2": 0.02, "C6": 0.72, "O7": -1.04, "C8": -0.04, "C10": 0.76, "C11": 0.01, "O15": -1.07, "C16": 0.01, "C20": -0.11, "O21": -1.24, "C22": -0.07, "C24": 0.69, "C25": 0.02, "O29": -1.09, "C30": 0.01, "C34": 0.7, "O35": -1.07, "C36": -0.05, "C38": 0.74, "C39": 0.01, "O43": -1.06}, "work_function_eV": {"the_layer_alone": 5.25, "with_it": 4.3}, "moment_of_the_cell_μB": 1.25, "wavenumbers_cm-1": "18i 16 26 46 57 59 73 82 100 114 115 136 145 147 155 168 173 180 192 195 206 209 215 223 237 239 241 248 255 264 283 295 298 317 318 375 413 423 434 443 455 476 502 526 530 549 603 613 630 632 668 679 702 725 739 766 774 847 904 922 928 937 941 965 994 996 997 1003 1006 1008 1009 1011 1014 1015 1044 1092 1141 1175 1184 1187 1260 1265 1312 1336 1341 1342 1345 1347 1348 1366 1369 1402 1408 1408 1413 1415 1417 1418 1422 1426 1432 1434 1438 1454 1494 1510 1515 1525 2927 2927 2929 2931 2946 2949 2977 2993 2997 3002 3008 3009 3020 3036 3036 3044 3046 3051 3054 3099 3110"}}, "notes": ["Ru(acac)3* is taken as it lands from the gas, with no full bond from its Ru to the slab. A form with one may be much lower, and may be the one in which it lands on another face.", "On the clean face, the reactants are still whole on both sides of the saddle, so it only changes how they're bound.", "In RPBE the reactant lies above the free molecule at this structure, so barriers and rates from that state mean little there."], "notes_on_the_results": {"doubts": ["The top moves an atom of the slab or the layer by 0.88 Å, so it doesn't simply lie on the face as that was cut."]}, "run_times": ["a search for a fragment's layers with the learned potential PET-MAD (138 atoms): 4,874 s on 16 vCPUs (Intel Xeon).", "anneals by molecular dynamics, and relaxations with a learned potential, and not DFT (138 atoms): 39 s on one shared H100.", "relaxations with a learned potential, and not DFT (138 atoms): 2 s on one shared H100.", "rev-vdW-DF2 relaxation of a slab in our DFT code, 5 runs (138 atoms): 167 to 483 s each on 16 vCPUs (AMD EPYC, Intel Xeon).", "rev-vdW-DF2 single point on a slab in our DFT code, with a search for lower electronic states, 3 runs (138 atoms): 154 to 929 s each on 16 vCPUs (AMD EPYC, Intel Xeon).", "a search for a fragment's poses with the learned potential PET-MAD (181 atoms): 4,044 s on 16 vCPUs (Intel Xeon).", "a search for a step's saddles with the learned potential PET-MAD (181 atoms): 7,472 s on 16 vCPUs (AMD EPYC).", "a run of our DFT code that needed more memory, 3 runs (138 to 181 atoms): 554 to 21,622 s each on 16 vCPUs (Intel Xeon).", "rev-vdW-DF2 search for a saddle and its ends in our DFT code, with the learned potential PET-MAD choosing the steps (181 atoms): 24,135 s on 32 vCPUs (Intel Xeon).", "rev-vdW-DF2 single point on a slab in our DFT code, with a search for lower electronic states, 3 runs (138 to 181 atoms): 705 to 861 s each on 32 vCPUs (AMD EPYC, Intel Xeon).", "r²SCAN+rVV10 single point on a slab in our DFT code, with a search for lower electronic states, 2 runs (138 atoms): 767 to 970 s each on 16 vCPUs (Intel Xeon).", "optB88-vdW single point on a slab in our DFT code, with a search for lower electronic states, 2 runs (138 atoms): 218 to 470 s each on 16 vCPUs (AMD EPYC, Intel Xeon).", "RPBE single point on a slab in our DFT code, with a search for lower electronic states, 2 runs (138 atoms): 103 to 211 s each on 16 vCPUs (AMD EPYC, Intel Xeon).", "rev-vdW-DF2 relaxation of a held top in our DFT code, with the learned potential PET-MAD choosing the steps (181 atoms): 668 s on 16 vCPUs (Intel Xeon).", "r²SCAN+rVV10 single point on a slab in our DFT code, with a search for lower electronic states (181 atoms): 1,290 s on 32 vCPUs (AMD EPYC).", "optB88-vdW single point on a slab in our DFT code, with a search for lower electronic states (181 atoms): 809 s on 32 vCPUs (AMD EPYC).", "RPBE single point on a slab in our DFT code, with a search for lower electronic states (181 atoms): 727 s on 32 vCPUs (AMD EPYC).", "rev-vdW-DF2 force constants of an adsorbate by finite differences in our DFT code, 8 runs (181 atoms): 2,477 to 5,485 s each on 16 vCPUs (AMD EPYC, Intel Xeon)."]}